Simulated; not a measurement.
{"formula": "SbSeS5", "space_group": "P1", "property": "second-order optical susceptibility", "method": {"name": "r²SCAN perturbation theory to third order, for the electrons at low frequency with the ions held, on the structure from r²SCAN+rVV10", "program": "The DFT code, with our own scripts for the figures over directions", "known_error": "In our tests on 17 crystals with gaps over 1.5 eV in r²SCAN, a main entry was typically 15% from the one measured with infrared light and at worst 3 times it, in NaNO₂, and small entries were far rougher."}, "notes": ["The response has local fields but no excitons, and keeps r²SCAN's own gap, which is about 1.9 eV on its k-mesh, though a mesh can miss the band edges.", "d is half of χ⁽²⁾, in Voigt's notation with x along a and y in the plane of a and b. Symmetry, and Kleinman's at low frequency, gives the entries that aren't listed, and all change sign in the inverted crystal.", "A powder's d is Kurtz and Perry's root mean square over orientations, which ignores phase matching. The largest d is a size, without its sign.", "The values leave out spin–orbit coupling.", "The remaining notes are on the crystal's structure and ground state.", "The gap in r²SCAN+rVV10 is typically 20 to 30% too narrow, by our tests."], "caution": "The crystal's structure or ground state is in some doubt; see the notes after the results.", "structure": {"cell": {"a": 6.346, "b": 7.174, "c": 9.685, "alpha": 68.86, "beta": 75.93, "gamma": 78.93}, "sites": [["Sb", "1a", 0, 0, 0], ["Sb", "1a", 0.3281, 1.0603, 0.282], ["Se", "1a", 0.1411, 0.1868, 0.5939], ["Se", "1a", 0.8353, 0.6874, 0.5492], ["S", "1a", -0.0565, -0.0406, 0.7675], ["S", "1a", 0.3806, 0.0939, -0.1107], ["S", "1a", 0.5125, 0.9137, 0.0753], ["S", "1a", 0.3535, 0.7039, 0.4556], ["S", "1a", 0.5756, 0.4494, 0.2105], ["S", "1a", 0.4749, 0.6906, 0.6359], ["S", "1a", 0.5967, 0.447, -0.0062], ["S", "1a", 0.6552, 1.1477, 0.3288], ["S", "1a", 0.9225, 0.3727, -0.0781], ["S", "1a", 0.9187, 0.4301, 0.4647]], "relaxed_in": "r²SCAN+rVV10", "starting_structure": "a calculated one from the Alexandria database"}, "values": {"powder_d_pm_per_V": 27.4, "largest_d_with_pump_and_harmonic_polarised_alike_pm_per_V": 60.9, "light_polarised_for_that_d": "at θ = 58° from z and φ = 111° from x", "d_pm_per_V": {"d22": 36.4, "d11": 17.7, "d32": 17.1, "d13": -16.8, "d14": -11.2, "d23": 10.7, "d12": -8.44, "d33": 7.98, "d16": 1.84, "d31": -1.0}, "refractive_indices_for_light_polarised": {"at θ = 80° from z and φ = −129° from x": 2.25, "at θ = 17° from z and φ = 105° from x": 2.432, "at θ = 76° from z and φ = −37° from x": 2.516}, "miller_ratio_pm_per_V": 0.253}, "ground_state": {"method": "r²SCAN+rVV10", "program": "dft", "energy_above_hull_meV_per_atom": 106, "magnetic_order": "none"}, "notes_on_the_results": {"notes": ["Miller's ratio is the powder's d over the cube of the mean linear susceptibility. The run bounds its own numerical error at 0.37 pm/V in an entry of d.", "The remaining notes are on the crystal's structure and ground state.", "The crystal's relaxation moved far from the starting structure."]}, "run_times": {"this_property": ["r²SCAN DFPT Raman tensors and χ⁽²⁾ with their ground state (14 atoms, 48 k-points, 120-point k-mesh for the density and further k-points of its own for the field's response): 3.1 min on 16 vCPUs (AMD EPYC)."]}}